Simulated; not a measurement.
{"formula": "FeNbO3F", "space_group": "P2_1/m", "property": "band gap and magnetic moments under pressure", "method": {"name": "r²SCAN+U (U = 2.5 eV on Fe), from cells of slightly less and more volume with the shape and atoms relaxed, at 0 K", "program": "dft", "known_error": "In our tests of r²SCAN on nine mostly stiff crystals without moments, the gap's dE/d ln V was on average 1.0 eV from the measured one and its dE/dP 7 meV per GPa, though a soft crystal's error per GPa can be many times that, and those tests say nothing of a magnet's slopes."}, "notes": ["The remaining notes are on the crystal's structure and ground state.", "In our tests on oxides, the gap in r²SCAN with a U missed measured ones by 0.5 eV on average, and was about as often too wide as too narrow.", "r²SCAN+U can choose the wrong magnetic order, or give one to a crystal that really has none."], "caution": "Some of these results are doubtful; see the notes after them.", "structure": {"cell": {"a": 6.462, "b": 3.692, "c": 6.758, "beta": 111.6}, "sites": [["Fe", "2e", 0.1399, 0.25, 0.1978], ["Nb", "2e", 0.3297, 0.25, 0.78], ["O", "2e", 0.0936, 0.25, 0.8852], ["O", "2e", 0.1884, 0.25, 0.4995], ["O", "2e", 0.581, 0.25, 0.1406], ["F", "2e", 0.6473, 0.25, 0.7534]], "relaxed_in": "r²SCAN+U (U = 2.5 eV on Fe)", "starting_structure": "a calculated one from the Open Quantum Materials Database"}, "values": {"gap_slope_with_pressure_meV_per_GPa": null, "gap_slope_with_log_volume_eV": null, "least_direct_gap_slope_with_log_volume_eV": null, "log_moment_slope_with_log_volume": 0.03, "hydrostatic_bulk_modulus_GPa": 115}, "ground_state": {"method": "r²SCAN+U", "program": "dft", "energy_above_hull_meV_per_atom": 26, "band_gap_eV": 2.22, "magnetic_order": "antiferromagnetic"}, "notes_on_the_results": {"notes": ["With 2% less and more volume (steps of 0.02 in ln V), and the shape and atoms relaxed, in the same magnetic order, the pressure changes by +2.37 and −2.23 GPa, which is a bulk modulus of 115 GPa. Each 1% of volume changes a by 0.47%, b by 0.27% and c by 0.11%, and the angles too.", "The r²SCAN+U gap changes by −44 meV when squeezed and by +53 meV when stretched. Those make no single slope. The squeezed side alone gives a dE/d ln V of 2.18 eV and the stretched side 2.63, and neither counts as a result.", "The least direct gap changes by −45 meV when squeezed and by +57 meV when stretched. Those make no single slope. The squeezed side alone gives a dE/d ln V of 2.25 eV and the stretched side 2.87, and neither counts as a result.", "The integral of the spin density's size, which is 0.66 μB per atom, changes by −0.05% when squeezed and by +0.05% when stretched, so d ln m/d ln V is 0.03.", "The remaining notes are on the crystal's structure and ground state.", "The crystal's relaxation began in space group P-1 with 12 atoms in the primitive cell, and ended within 0.03 Å of the higher symmetry of space group P2_1/m."]}, "run_times": {"this_property": ["r²SCAN+U relaxation in a fixed cell, 11 runs (24 atoms, 128 k-points, spin-polarised): from 29 s (1 step) to 2.4 min (7 steps) on 16 vCPUs (AMD EPYC), summing to 17 min.", "r²SCAN+U single point with band energies, 3 runs (24 atoms, 128 k-points, bands at 63 k-points, spin-polarised): 32 to 44 s each on 16 vCPUs (AMD EPYC), summing to 1.9 min.", "Together these used 4.9 vCPU-hours."]}}